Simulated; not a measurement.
{"film": "amorphous In–Ga–Zn oxide (In:Ga:Zn = 3:1:1)", "defect": "one added Cl", "series": "Added Cl atoms in amorphous In–Ga–Zn oxide (In:Ga:Zn = 3:1:1), from site to site", "method": "Plane-wave PAW DFT in our DFT code, at the one k-point (¼, ¼, ¼) and at the film's own fixed lattice. r²SCAN found the structures, with the middle of a smooth cutoff at 330 eV in the searches and then at 540 eV. HSE06, DD-PBE0 and HISS are single points at those structures, at 510 eV. DD-PBE0 has 1/ε∞ = 0.26 of exact exchange, by the film's calculated ε∞, and HISS is a double range-separated hybrid. An even number of electrons was relaxed without spin, and then tested for a lower magnetic state in r²SCAN, but not in the hybrids. \"HSE06, relaxed\" is no single point, but has each structure converged again in HSE06. At each charge DFT relaxed starting structures about the site. Where a first round of those gave a form of the wanted sort, with an even number of electrons, a learned potential proposed more. The lowest form of that sort was taken, which needn't be the lowest in the cell. Where hops were searched, it then settled, step by step, into any lower minimum that it reaches with its charge kept, either over less than 0.2 eV or, if that minimum is no hop away, by a way no higher than its lowest hop. The film wasn't annealed about it. Only the ion Cl⁻ was searched, between the film's atoms or in the place of an O that it pushes out. The first starts lay within about 3.5 Å of the chosen O, and were followed wherever they relaxed to. A formation energy has the Fermi level at the same method's conduction edge, counts Cl from ½Cl₂ at rest, and has Kumagai and Oba's correction for a charge's images. The edges are from a 2×2×2 mesh through Γ. Electrons that spread over more than a quarter of the atoms are the band's, and give no value. Atoms' charges and spins, lengths and harmonic wavenumbers are r²SCAN's, the last with all but the defect's own atoms held. A free energy adds the ideal gases, those atoms' modes and an O₂'s spin states, less the chosen O's three modes for each O of the film that those atoms include or replace, and no other change in the film's vibrations or edges. To see whether the glass itself had relaxed, each of r²SCAN's forms was undone and relaxed, which can miss a gain. A form one hop away wasn't, and may include one. It's the end of a hop that was recorded, and others may end lower. In, Ga and Zn count as bonded to O, F or N within 2.65, 2.35 and 2.5 Å, and to Cl within 0.35 more. Two anions are bonded within 2.1 Å, or 2.3 with Cl. A metal's count of O leaves out an added O₂. Its bond to O is broken or made if it passes that length by 0.15 Å on both sides. Coordinates are in Å from the middle of the defect's anions, or from the O that has most of a lone hole, as are a form's distances to the chosen site and to other forms. The film's change leaves out any atom that is added or taken out, with its bonds.", "film's_making": "The film is modelled by 8 cubic, periodic and stoichiometric cells of 168 atoms, with no surface and no hydrogen of their own. A learned potential cooled each from a melt, at 10 K/ps from 1,900 to 700 K, at no pressure. r²SCAN relaxed the cells to zero pressure, though a cube keeps a shear stress of about 1 GPa, and aged them: it put a vacancy (neutral, and +2) or a proton at each O, or a hydride beside each metal atom, relaxed, undid that and relaxed again, and kept any form that was over 0.04 eV lower with no O–O or metal–metal bond. A wider search can still find lower ones. A sputtered or ALD film isn't made so, and its structure may differ.", "known_errors": "At 30 sites of ten such defects in three compositions, r²SCAN's search was repeated with up to twice the starts and other random shakes. Of their 55 forms, 51 kept their energy within 0.05 eV. The other four differed by 0.3 to 0.5 eV (20 to 35% of r²SCAN's mean gap), two each way, so a search can miss a lower form. In cells four times as large, relaxed again in r²SCAN at the lower cutoff and with no new search, 55 formation energies moved by 0.13 eV, and 39 levels by 0.12 (root mean squares; both about 9% of that gap). Those of charged added O, of two holes and of two trapped electrons moved by up to 0.5. At the same structures, 16 r²SCAN levels differed in VASP by 0.04 eV, and 47 formation energies by 0.08 (root mean squares; 3 and 6% of that gap).", "lab_check": "No energy or level of this defect in an amorphous film was compared with a measurement, so those and their trends with composition are unchecked. In crystals, the enthalpies of making ZnCl₂, GaCl₃ and InCl₃ from their metals' oxides and Cl₂, with O₂ given off, were compared with measured ones, at 298 K and with r²SCAN's harmonic modes. HSE06's were 0.06 eV off for each Cl (a root mean square; 25% of these small enthalpies), within our bar of 0.2 eV, r²SCAN's 28%, DD-PBE0's 24% and HISS's 9%. HSE06's changes between metals were off by 12% of the measured changes, within our bar of 50%. None has dispersion, which would lower these open crystals, so errors may cancel there. HSE06's gap of amorphous InGaZnO₄ is 21% under measured ones, and DD-PBE0's and HISS's are 8 to 9% over.", "cell": {"atoms": "In42 Ga14 Zn14 O98", "side_Å": 12.91, "film's_density_g/cm³": 6.27}, "site": "cell 7, site 113, an O that was chosen at random, apart from its cell's others", "cell's_gap_eV": {"r²SCAN": 1.14, "HSE06": 2.19, "DD-PBE0": 2.97, "HISS": 3.07, "HSE06, relaxed": 2.24}, "calculated_static_permittivity_in_the_correction": 13.9, "charges": [{"charge": "−1", "starting_structures": "45", "it_is": "a chloride ion", "its_anions": [{"atom": "Cl", "its_metals_(and_how_many_O_each_has)": "In at 2.56 Å (4 O), Zn at 2.85 Å (3 O), In at 2.93 Å (5 O)", "Bader_charge_e": -0.69}], "from_the_chosen_site_Å": 2.86, "film's_change": {"furthest_move": "O by 1.11 Å", "move_over_0.5_Å": "4 O, 2 In and 1 Zn", "bonds_broken": "4 In–O, 1 Ga–O and 3 Zn–O", "bonds_made": "2 In–O, 1 Ga–O and 2 Zn–O"}, "atoms_within_3.5_Å_xyz": "Cl 0.00 0.00 0.00; In 1.63 1.51 1.28; O 0.90 -2.60 -0.43; Zn 0.15 -1.84 2.17; Zn -1.33 0.83 2.39; In -2.90 -0.08 -0.45; O -0.17 2.36 1.75; In -0.54 1.07 -2.76; O -2.06 -2.08 -0.78; O 2.90 -0.11 0.90; O -2.15 1.63 -1.42; In -0.99 3.00 -0.15; O 0.37 2.68 -1.67; O 0.57 -0.71 -3.06; O -2.80 -0.17 1.56; Ga 1.36 -2.06 -2.13; O -0.04 -0.34 3.36; Ga -0.81 -3.37 -0.17", "its_own_atoms'_wavenumbers_cm⁻¹": [253, 199, 133], "formation_energy_eV": {"r²SCAN": -0.45, "HSE06": -0.36, "DD-PBE0": -0.74, "HISS": -0.96, "HSE06, relaxed": -0.39}, "of_which_the_images'_correction_in_r²SCAN_eV": 0.07, "to_add_for_a_free_energy_eV": {"against": "1 bar of Cl₂"}}], "notes": ["At charge −1, the film doesn't go back once the defect is undone, but in r²SCAN stays 0.14 eV over where it began."], "note_on_the_runs": "A run of rough relaxations has up to four, with the time of all and the steps of the longest.", "run_times": ["rough r²SCAN relaxations of a search, in our DFT code, 14 runs (168 to 169 atoms): 315 to 1,442 s each on 4 vCPUs (AMD EPYC, Intel Xeon).", "relaxations with a learned potential, and not DFT (169 atoms): 4 s on one shared H100.", "r²SCAN relaxation and single point, in our DFT code, 2 runs (168 to 169 atoms): 248 to 459 s each on 8 vCPUs (AMD EPYC, Intel Xeon).", "single points in HSE06, DD-PBE0, HISS, with the search for lower states, in our DFT code (169 atoms): 59 s on one H100.", "HSE06 relaxation and single point, in our DFT code (169 atoms): 35 s on one H100.", "r²SCAN force constants by finite differences, in our DFT code, 2 runs (168 to 169 atoms): 214 to 287 s each on 8 vCPUs (AMD EPYC, Intel Xeon).", "the molecule Cl₂ in each method, with its modes, in our DFT code (2 atoms): 277 s on 8 vCPUs (Intel Xeon).", "rough r²SCAN relaxations of a search, in our DFT code (168 atoms): 50 s on 8 vCPUs (AMD EPYC).", "r²SCAN relaxation and single point, in our DFT code (168 atoms): 13 s on one H200.", "single points in HSE06, DD-PBE0, HISS, with the search for lower states, in our DFT code (168 atoms): 40 s on one H200.", "HSE06 relaxation and single point, in our DFT code (168 atoms): 31 s on one H200.", "single points in r²SCAN, HSE06, DD-PBE0, HISS, with the search for lower states, in our DFT code (168 atoms): 127 s on one H200.", "single points in HSE06, with the search for lower states, in our DFT code (168 atoms): 43 s on one H200."]}